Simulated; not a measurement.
{"formula": "HgV2Te4", "space_group": "C2/m", "property": "Bader charges", "method": {"name": "r²SCAN+rVV10, with Bader's analysis of the density", "program": "our DFT code", "known_error": "In our tests on over 100 crystals, our DFT code's and VASP's mean charges of an element differed by 0.01 e in the median, and by about 0.3 e at most, in perchlorates, where our DFT code's match a calculation with all the electrons."}, "notes": ["Sites are numbered by element in the order of the structure's list, and are given only where an element's atoms differ by 0.05 e or more.", "A Bader charge is not an oxidation state: in a salt it's usually smaller, and in an alloy it also counts how the atoms share the space.", "Our own script averages the atoms' charges, and gives any maximum of the density on a bond between two like atoms of a non-metal or metalloid to those atoms.", "Electrons between the atoms, as in an electride, count as an atom's unless the density has a maximum there.", "The values leave out spin–orbit coupling.", "The remaining notes are on the crystal's structure and ground state.", "r²SCAN+rVV10 can give a metal moments that are too large, or that the real one lacks, and can choose the wrong order."], "structure": {"cell": {"a": 14.97, "b": 3.824, "c": 6.604, "beta": 88.37}, "sites": [["Hg", "2a", 0, 0, 0], ["V", "4i", 0.2559, 0, 0.2922], ["Te", "4i", 0.1296, 0, 0.5846], ["Te", "4i", 0.3452, 0, 0.9204]], "relaxed_in": "r²SCAN+rVV10", "starting_structure": "a calculated one from the Alexandria database"}, "values": {"mean_charges_e": {"Hg": 0.15, "V": 1.12, "Te": -0.6}, "charges_of_unlike_sites_e": {"Te1": -0.68, "Te2": -0.52}, "mean_basin_volumes_Å3": {"Hg": 27.5, "V": 11.9, "Te": 34.4}}, "ground_state": {"method": "r²SCAN+rVV10", "program": "our DFT code", "energy_above_hull_meV_per_atom": 91, "magnetic_order": "antiferromagnetic"}, "run_times": {"this_property": ["Our DFT code, r²SCAN+rVV10 single point with Bader charges (14 atoms, 240 k-points, spin-polarised): 2.7 min on 16 vCPUs (Intel Xeon)."]}}